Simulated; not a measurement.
{"formula": "BeI2", "space_group": "I4_1/acd", "property": "relaxed structure and ground state", "method": {"name": "PBE+D3", "program": "dft", "in_general": "The crystal is relaxed with density functional theory in a plane-wave PAW code, using PBE+D3, with spin. That is PBE, a GGA functional, with the D3(BJ) correction for dispersion forces. DFT starts from a learned potential's guess (PET-MAD or PET-OMat) where that lies near the starting structure, and from the starting structure too where the guess goes far. A few collinear magnetic orders are tried wherever a moment survives, and the relaxation keeps the starting symmetry unless such an order lowers it. All this is at 0 K, for perfectly ordered crystals, without zero-point energy, spin–orbit coupling or a Hubbard U.", "caveats": ["Spin–orbit coupling, which is left out, may narrow this gap. In our tests on 207 iodides, pooled over methods from PBE and r²SCAN to hybrids and G₀W₀, it took 0.2 eV off the gap in the median, and up to 0.5."]}, "values": {"volume_Å3_per_atom": 32.18, "density_g_per_cm3": 4.52, "formation_energy_eV_per_atom": -0.507, "band_gap_eV": 3.88, "least_direct_gap_eV": 3.88, "magnetic_order": "none"}, "structure": {"origin_choice": 2, "cell": {"a": 12.037, "c": 21.319}, "sites": [["Be", "32g", 0.0974, 0.126, 0.312], ["I", "16d", 0, 0.25, 0.0071], ["I", "16e", 0.2101, 0, 0.25], ["I", "32g", 0.025, 0.0175, 0.8759]], "relaxed_in": "PBE+D3", "starting_structure": "a measured one from the Crystallography Open Database", "before_relaxation": {"space_group": "I4_1/acd", "origin_choice": 2, "cell": {"a": 12.19, "c": 21.325}, "sites": [["Be", "32g", 0.094, 0.127, 0.3118], ["I", "16d", 0, 0.25, 0.0073], ["I", "16e", 0.2057, 0, 0.25], ["I", "32g", 0.0277, 0.0202, 0.8757]]}}, "measured": ["Measured at an unlisted temperature: a = 12.190 Å and c = 21.325 Å (Zhurnal Neorganicheskoi Khimii 45, 1619, 2000; COD 1526855). The relaxed volume is 2.5% smaller. In the measured cell, the relaxed fractional coordinates put every atom within 0.06 Å of its measured place."], "notes_on_the_results": {"notes": ["Relaxed BeI₂: space group I4_1/acd, 48 atoms in the primitive cell, 32.18 Å³ per atom, 4.52 g/cm³", "Neighbours: Be has 4 I at 2.39 to 2.43 Å [BeI₄ tetrahedron, angles 103 to 113°]. I1 has 2 Be at 2.40 Å (104° apart). I2 has 2 Be at 2.43 Å (112° apart). I3 has 2 Be at 2.39 and 2.41 Å (104° apart). The shortest Be–Be distance is 3.80 Å.", "Formation energy: −0.507 eV per atom, from hcp Be (space group P6_3/mmc) and solid I₂ (space group Cmce).", "Magnetism: no moments survive from a start with parallel spins.", "Band gap (PBE+D3): 3.88 eV, direct, at Γ. Spin–orbit coupling, which is left out, may narrow this gap. In our tests on 207 iodides, pooled over methods from PBE and r²SCAN to hybrids and G₀W₀, it took 0.2 eV off the gap in the median, and up to 0.5."]}, "run_times": {"this_calculation": ["The learned potential PET-MAD, first guess at the structure, which DFT may not use (48 atoms): 15 s on 4 vCPUs (AMD EPYC).", "PBE+D3 single point (48 atoms, 2×2×2 k-mesh, spin-polarised): 2.2 min on 4 vCPUs (Intel Xeon).", "PBE+D3 single point (48 atoms, 3×3×3 k-mesh): 22 s on 16 vCPUs (AMD EPYC).", "PBE+D3 relaxation (48 atoms, 2×2×2 k-mesh, 5 steps): 14 s on 16 vCPUs (AMD EPYC).", "PBE+D3 single point with band energies, 3 runs (48 atoms, 2×2×2 k-mesh): from 11 s (bands at 5 k-points) to 21 s (bands at 15 k-points) on 16 vCPUs (AMD EPYC), summing to 44 s.", "s-dftd3, D3 dispersion energies at several volumes (48 atoms): 2 s on 4 vCPUs (AMD EPYC).", "Together these used 31 vCPU-minutes."]}}